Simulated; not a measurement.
{"formula": "Nb3V2Ge3", "space_group": "P6_3/mcm", "property": "a calculation that gave no result", "of": {"calculation": "magnetocrystalline anisotropy", "settings": {"functional": "r2SCAN", "self-consistent": false}}, "method": {"name": "magnetocrystalline anisotropy, for the crystal as relaxed in r²SCAN", "program": "dft"}, "caution": "The crystal's structure or ground state is in some doubt; see the notes after the results.", "structure": {"cell": {"a": 7.501, "c": 5.068}, "sites": [["Nb", "6g", 0.2415, 0, 0.25], ["V", "4d", "1/3", "2/3", 0], ["Ge", "6g", 0.5982, 0, 0.25]], "relaxed_in": "r²SCAN", "starting_structure": "a calculated one from the Alexandria database"}, "ground_state": {"method": "r²SCAN", "program": "dft", "energy_above_hull_meV_per_atom": 25, "magnetic_order": "ferromagnetic", "kind_of_order_is_decided_in_this_method": false}, "notes_on_the_results": {"notes": ["The anisotropy is not settled, since the spins' response to spin–orbit coupling could not be solved.", "The remaining notes are on the crystal's structure and ground state.", "The magnetic order is undecided, since the lowest states are too close to rank with confidence. DFT often gives a metal weak moments that the real one lacks, so this one's may not be real."]}, "run_times": {"this_calculation": ["r²SCAN single point with force-theorem magnetic anisotropy, stopped by an error (16 atoms, 200 k-points, spin-polarised): 36 s on 16 vCPUs (AMD EPYC)."]}}